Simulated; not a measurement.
{"formula": "SrYScTe4", "space_group": "P2/m", "property": "spin–orbit splittings at the band edges", "method": {"name": "r²SCAN with spin–orbit coupling", "program": "dft", "known_error": "In our tests on 11 semiconductors with no atom heavier than tellurium, r²SCAN's split-off energies were typically 5% under the measured ones (in Carrier and Wei, arXiv:cond-mat/0403409), while its gaps are usually too narrow, and its spin splittings have had only one test against measurement (Sakano et al., arXiv:1205.3005)."}, "notes": ["The bands, and so the gap, were made self-consistent with spin–orbit coupling, with no atom moved.", "The crystal has an inversion, which with time reversal keeps every level twofold, so no band's spins are split.", "The remaining notes are on the crystal's structure and ground state.", "Without spin–orbit coupling, a narrow gap in r²SCAN+rVV10 of a compound of Sb, Te, Hg or Tl can be too wide as well as too narrow.", "With spin–orbit coupling a gap in r²SCAN+rVV10 is usually too narrow, so it needn't be nearer the real one than the gap without."], "caution": "Some of these results are doubtful; see the notes after them.", "structure": {"cell": {"a": 7.324, "b": 4.351, "c": 7.895, "beta": 107.87}, "sites": [["Sr", "1a", 0, 0, 0], ["Y", "1f", 0, 0.5, 0.5], ["Sc", "1g", 0.5, 0, 0.5], ["Te", "2m", 0.2576, 0, 0.729], ["Te", "2n", 0.2764, 0.5, 0.2731]], "relaxed_in": "r²SCAN+rVV10", "starting_structure": "a calculated one, made by putting other elements into a structure from the Materials Project or the Crystallography Open Database and relaxing it with the learned potential PET-OMat"}, "values": {"r²SCAN_gap_without_the_coupling_eV": 0.64, "r²SCAN_gap_with_the_coupling_eV": 0.39, "valence_top_at": "Γ", "conduction_bottom_at": "Γ", "valence_spin_splitting_meV": 0, "valence_spin_splitting_coefficient_α_eV_Å": 0, "conduction_spin_splitting_meV": 0, "conduction_spin_splitting_coefficient_α_eV_Å": 0}, "ground_state": {"method": "r²SCAN+rVV10", "program": "dft", "energy_above_hull_meV_per_atom": 36, "magnetic_order": "none"}, "notes_on_the_results": {"notes": ["Without the coupling, the valence edge at Γ has three levels within 432 meV. With it, the second pair of levels there lies 243 meV lower than the first, and the third 1.07 eV lower. The closest fit to one threefold level has a split-off energy of 886 meV. That doesn't count as a value, since levels so far apart may be unrelated, and fit by chance.", "Without the coupling, the conduction edge isn't a threefold level that lies clear of the other bands, so it gets no split-off energy."]}, "run_times": {"this_property": ["r²SCAN single point, 2 runs (7 atoms): 6 s (36 k-points) and 13 s (168 k-points) on 4 vCPUs (AMD EPYC).", "r²SCAN single point with band energies (7 atoms, 100 k-points, bands at 144 k-points): 37 s on 16 vCPUs (Intel Xeon).", "r²SCAN single point with band energies (7 atoms, 100 k-points, bands at 15 k-points): 15 s on 4 vCPUs (AMD EPYC).", "r²SCAN+SOC single point with band energies (7 atoms, 60 k-points, with a search for the band edges over many further k-points): 19 s on 16 vCPUs (AMD EPYC).", "Together these used 17 vCPU-minutes."]}}